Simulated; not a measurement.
{"formula": "ZnMn2F6", "space_group": "Pnnm", "property": "magnetocrystalline anisotropy and orbital moments", "method": {"name": "r²SCAN with spin–orbit coupling, in the projected form, by second variation, without the spins' canting", "program": "dft", "known_error": "On insulators with first-row d³ or high-spin d⁵ ions in our tests, it missed the measured anisotropy by up to 0.35 meV per magnetic atom. On eight of those in the DFT code, second variation missed by up to 0.13 meV, which was half of that crystal's measured value, and gave the wrong sign for one with a tiny anisotropy. r²SCAN has no unique form for spins that can tilt. On 60 random magnets with small cells, in the DFT code but with older PAW data and coarser k-meshes, the spin–orbit part in its multicollinear form, which we trust less, differed from the projected form's by a median of 21%, and had the other sign for 6."}, "notes": ["Spin–orbit coupling is added to the collinear state by second variation. In r²SCAN the spin moments within atomic spheres are Mn ±4.22 μB. This calculation leaves out the U, so its moments and gap differ from the ground state's. Without spin–orbit coupling, and on a rough k-mesh, the gap is about 2.9 eV.", "The anisotropy is for 0 K, and includes the dipolar energy. We haven't tested the orbital moments against measurements.", "The remaining notes are on the crystal's structure and ground state.", "In our tests on five chlorides and bromides, the gap in r²SCAN with a U was up to 1.5 eV too narrow. We have tested no fluoride, whose gap may be several eV too narrow.", "r²SCAN+U can choose the wrong magnetic order, or give one to a crystal that really has none."], "caution": "Some of these results are doubtful; see the notes after them.", "structure": {"cell": {"a": 4.919, "b": 5.455, "c": 8.947}, "sites": [["Zn", "2a", 0, 0, 0], ["Mn", "4f", 0, 0.5, 0.1884], ["F", "4g", 0.1936, 0.3219, 0], ["F", "8h", 0.2237, 0.8377, 0.1657]], "relaxed_in": "r²SCAN+U (U = 1.7 eV on Mn)", "starting_structure": "a calculated one from the Alexandria database"}, "values": {"anisotropy_constant_MJ_per_m3": 0.012, "anisotropy_energy_meV_per_magnetic_atom": 0.0046, "easy_axis": "a", "hard_axis": "c", "direction_is_clear_of_the_known_error": false, "orbital_moments_μB": {"spins along a": {"Mn": 0.002}, "spins along b": {"Mn": 0.002}}}, "ground_state": {"method": "r²SCAN+U", "program": "dft", "energy_above_hull_meV_per_atom": 32, "magnetic_order": "antiferromagnetic"}, "notes_on_the_results": {"notes": ["In the calculated order, spins are opposed in all of the Mn–Mn pairs at 3.37 Å and in all at 3.83 Å. The real crystal's pattern can be another.", "The easiest direction comes out as a. Spins along b cost 0.0046 meV per magnetic atom more, and along c, the hardest, 0.0132. The barrier between the first two is K = 0.0124 MJ/m³, to within about 0.0002 from the k-points and their smearing. K is less than semilocal functionals usually miss by in an insulator, so which direction is easier isn't settled.", "In meV per magnetic atom, the energy along b less that along a is made of −0.0098 from spin–orbit coupling in second variation and +0.0144 from the dipolar fields between the atoms (without a sample's shape). Half the change in each element's spin–orbit energy is Zn −0.0006, Mn −0.0099, F +0.0006. That splits what two elements cause together equally between them, and would add up to the first part if second order were exact.", "Orbital moments are means over a site's atoms, projected on orthogonalised (Löwdin) atomic orbitals, in second variation, and positive where parallel to the atom's spin.", "The dipolar part is summed over the spin density of the run without spin–orbit coupling. It leaves out each atom's field on itself, taking an atom to be all the points that lie nearest to it. With touching spheres as the atoms, it would be +0.0186 meV per magnetic atom, in place of +0.0144.", "In its projected form, r²SCAN sees the spin density only along the direction that is being tested, so a tilt of the spins away from that direction has no exchange field. Symmetry lets the spins cant when they lie along some of these directions. The projected form leaves out the energy of that canting, which can exceed the whole anisotropy, and reverse its sign. Second variation in the multicollinear form, which includes canting but can also give an ion a false anisotropy, above all one of spin ½, would make the whole energy along b less that along a −0.0019 meV per magnetic atom, in place of +0.0046, and b the easiest direction.", "The finest k-mesh has 432 points, with a smearing of 0.05 eV. The directions are compared by their free energies at that smearing. The PAW data and the cutoff, of 627 eV, are the defaults of the DFT code.", "The remaining notes are on the crystal's structure and ground state.", "Another structure of this formula, one from Alexandria in space group P4_2/mnm, lies 29 meV per atom below the crystal."]}, "run_times": {"this_property": ["r²SCAN single point (18 atoms, 54 k-points, spin-polarised): 56 s on 4 vCPUs (Intel Xeon).", "NumPy and SciPy, dipolar sum over the spin density: 21 s on 4 vCPUs (Intel Xeon).", "r²SCAN single point with force-theorem magnetic anisotropy, continued from the converged state, 2 runs (18 atoms, 54 k-points, 432-point k-mesh for the non-self-consistent bands, spin-polarised): 8.4 to 9.1 min each on 4 vCPUs (Intel Xeon).", "Together these used 75 vCPU-minutes."]}}